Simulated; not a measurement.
{"material": "amorphous Hf₀.₉Si₀.₁O₂ on GaN", "family": "amorphous insulators on GaN and silicon carbide", "design": {"channel": "GaN", "host": "Hf", "guest": "Si", "share": 0.1, "nitrogen": 0}, "what": "band alignment of amorphous Hf₀.₉Si₀.₁O₂ on GaN(0001)", "method": "The line-up is the mean of 10 stacks in r²SCAN, and the insulator's edges are the median of 6 vibrating cells in dielectric-dependent PBE0. All were quenched with the learned potential PET-MAD. The channel's edges are HSE06's, with spin–orbit coupling. The code is our DFT code, but for the channel's lattice and spin–orbit shift and the permittivity, which are VASP's. The interfaces are abrupt, with no interlayer. A stack has a gap if r²SCAN gives it over 0.3 eV at its one k-point. The others are averaged in, and the barriers are unsound if they are the majority. The optical permittivity is from r²SCAN in VASP.", "check_against_measurements": {"summary": "Barriers for holes were compared with 18 photoemission values from three groups, mostly of simple oxides on GaN. A change of insulator within one group's values was 0.63 eV off, against 1.03 eV for predicting no change, but among the metal oxides alone it was hardly better than predicting no change. Barriers for electrons failed the same check (1.6 eV off, no better than no change), and oxynitrides, the interface's own dipole and the other properties are unchecked.", "properties": {"barrier for holes": {"bar": "missed, with an error in a change of 0.63 eV, where 0.5 was allowed and predicting no change gives 1.03", "least_change_taken_as_resolved": "0.65 eV"}}, "failed": {"barrier for electrons": "an error in a change of 1.63 eV, against a bar of 0.50 and 1.60 for predicting no change"}}, "known_limit": "Against 12 measured cases on GaN and SiC, ten of this method's conduction edges were within about 0.8 eV, as often high as low. MgO's was about 3 eV too low, and that of an oxide of Al and Ti 1.5 eV too high. So a change in the barrier for electrons between insulators was no better than predicting none.", "caveats": ["By our own rule, a cell is partly crystallised if its cations' strongest Bragg peak is over half a perfect crystal's. Glassy ones have 0.15 to 0.4 of it, and some lie between.", "The hybrid's gaps of these glasses can miss those of real films by about 2 eV either way. Silica's is 9.9 eV against a measured 8.9 (Afanas'ev and Stesmans, 2000), and MgO's barriers on GaN are 2.3 eV for holes and 0.1 for electrons, against a measured 1.2 and 2.8 (Supardan and colleagues, 2019)."], "against_photoemission": "This very pair wasn't compared. In the check's HfO₂ on GaN, the barrier for holes is 0.31 eV above the median of 2 series of measurements (whose values span 1.3 eV). This design may miss by another amount.", "percent_of_stacks_with_a_gap": 100.0, "channel_gap_ev": 3.154, "values": {"electron_barrier_ev": 2.138, "hole_barrier_ev": 1.184, "insulator_gap_ev": 6.476, "density_g_cm3": 8.129, "optical_permittivity": 3.819}, "standard_errors_of_sampling": {"electron_barrier_ev": 0.123, "hole_barrier_ev": 0.092, "insulator_gap_ev": 0.126, "density_g_cm3": 0.129, "optical_permittivity": 0.066}, "partly_crystallised_but_counted_with_the_rest": {"stacks": "0 of 10", "cells_of_the_glass": "0 of 6"}, "definitions": "The barrier for holes is the channel's valence edge less the insulator's, and that for electrons is the insulator's conduction edge less the channel's. By our own rule, the glass's valence edge passes over one filled level for every 20 anions, which in oxides usually puts it 0.2 to 0.7 eV under the highest, and with nitrogen can put it further. Its conduction edge passes over up to as many empty levels that are spread over fewer than ten atoms.", "run_times": ["r²SCAN and HSE06 on the channel's crystal in our DFT code (4 atoms): 11 s on 16 vCPUs (Intel Xeon).", "melt, quench and vibrations of the glass with PET-MAD, 6 runs (99 atoms): 1,576 to 2,757 s each on 4 vCPUs (AMD EPYC).", "r²SCAN relaxation of the glass in our DFT code, 6 runs (99 atoms): 158 to 299 s each on 16 vCPUs (AMD EPYC, Intel Xeon).", "levels of the glass in our DFT code, once with HSE06 and twice with dielectric-dependent PBE0, 6 runs (99 atoms): 419 to 753 s each on 16 vCPUs (AMD EPYC, Intel Xeon).", "melt and quench of the insulator on the channel with PET-MAD, 10 runs (285 atoms): 712 to 1,735 s each on 16 vCPUs (AMD EPYC, Intel Xeon).", "r²SCAN relaxation of the stack in our DFT code, 10 runs (375 atoms): 466 to 1,391 s each on 16 vCPUs (AMD EPYC, Intel Xeon)."]}